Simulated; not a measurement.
{"defect": "interstitial H", "place": "0.4 Å into the amorphous Al₂O₃ from interface 1, monolayer WSe₂ under amorphous Al₂O₃", "stack": "amorphous Al₂O₃ on monolayer WSe₂", "series": ["interstitial H in a stack of amorphous Al₂O₃ on monolayer WSe₂, by its depth at interface 1, monolayer WSe₂ under amorphous Al₂O₃"], "model": "The clean cell has 220 atoms and is 13.2 × 11.4 Å in the plane. It repeats 6 Å of monolayer WSe₂ and 13 Å of amorphous Al₂O₃, with no vacuum. The periodic stack alternates unstrained monolayer WSe₂ with amorphous Al₂O₃, whose outermost O atoms are 11 Å apart, across van der Waals gaps. The oxide's faces have 2.7 H atoms per nm², in six hydroxyl groups and one water molecule that is bound to Al. The oxide was melted and quenched alone, between flat walls, on the learned potential NEP89, and then annealed on the learned potential PET-MAD, while a restraint kept the film from polarising along the normal. This one was chosen from 8 that r²SCAN+rVV10 relaxed, by their energies, gaps, built-in fields and odd coordinations. r²SCAN+rVV10 aged it by keeping whichever of 126 local disturbances lowered it, and relaxed its atoms and its period. It is one model of many possible local structures.", "method": "Plane-wave PAW DFT in our DFT code, with waves that fade out about a cutoff of 510 eV and end at 561, the one k-point (¼, ¼, ¼) and 0.01 eV of Gaussian smearing. The meta-GGA r²SCAN and the screened hybrid HSE06 each relaxed all the atoms, at a fixed lattice. In this stack r²SCAN has rVV10 and HSE06 has D3(BJ), and the others have no dispersion. In the model that corrects for periodic images, the sheet has its bulk crystal's permittivities over one layer's spacing, and a further 0.6 Å of vacuum, with smoothed edges, parts it from the insulator on each side. That width was fitted to the far atoms' potentials in 58 charged states of such stacks with glasses, and in five with h-BN. The learned potential PET-MAD, which knows no charge, relaxed 76 starts near this site and proposed 32 forms. Rough neutral single points, and then the relaxed states' orbitals, suggested which charges could be stable with the Fermi level between about -1.6 and 3.0 eV on HSE06's scale below. No charge past ±4 was tried, nor past ±2 in a cell that differs from the clean one only by an O atom or an added H. r²SCAN relaxed the likeliest forms, and some that were built by rule, with the charge +1, 0 or −1. In each charge that it held, it also relaxed any new form among the lowest two that another learned potential found from those forms and 32 or more distortions. That search had two rounds, whose starts and forms are counted together, repeats included. The second had more and other distortions, and handed up to twice as many forms to r²SCAN. HSE06 relaxed the lowest of them and further starts, with the charge +1, 0 or −1. Each charge's lowest state was then solved again, in every functional, with a free spin and a search for lower electronic states. A charge counts only if it stays at the defect. Its periodic images are removed by this study's own solution of Komsa and Pasquarello's model, with a Gaussian charge and a fitted dipole between layers of calculated permittivity, lined up at the far atoms. As a check, HSE06 relaxed each state again in a cell of twice the area, without that search. A layer's band edges are calculated apart, in the same functional on a k-mesh, and lined up by the potential at its inner atoms. They are the bulk material's, and lack a thin layer's confinement, though a monolayer's are those of the lone sheet. A crystal's have r²SCAN's shift from spin–orbit coupling, which nothing else has, and a glass's lie in the tails of its bands. No energy has vibrations or temperature.", "known_errors": "Against 10 measured levels of dangling bonds at Si and SiC under SiO₂, HSE06 was 0.58 eV off on average (28% of the gap). That failed our check, as it did no better between like cases than predicting no change. On Si its +1/0 levels were on average 0.31 eV too low (28%), and its 0/−1 levels 0.13 eV too high (12%). On SiC those of a C adatom over a second-layer C, which may not be the measured centre, were 2.01 eV too high (62%). Against 46 measured levels of main-group defects in bulk crystals, placed in the middle of such stacks' channels, HSE06 gave a value for 43, and was 0.13 eV off on average (7% of the gap). That missed our marks, but beat predicting no change between like cases. Against 24 measured levels of transition metals placed likewise, HSE06 was 0.18 eV off on average (13% of the gap). That passed our check. Against 9 measured levels in insulators, which are less surely assigned, HSE06 gave a value for 7, and was 0.54 eV off on average (8% of the insulator's calculated gap), mostly too low. That missed our marks, but beat predicting no change between like cases. Against 36 measured valence offsets at insulators, HSE06 was 0.73 eV off on average (36% of their size), mostly too low. That missed our marks, but beat predicting no change between like cases. HSE06's isotropic hyperfine couplings were a median of 22% from 9 measured ones. That missed our marks, but beat predicting no change between like cases. A 4×4 k-mesh moved r²SCAN's formation energies of seven defects by up to 0.03 eV (about 1%) in a stack on Si that is 12 Å wide, and a Si vacancy's by 0.18 eV (about 5%) in one of 11 Å. The search for forms had one round unless the method says two, and it can miss a lower one, above all in a glass. After one round, a harder search put some charge over 0.1 eV lower in r²SCAN in 18 of 70 random defects, by 0.55 eV on average (19% of those formation energies) and up to 1.3. After two, a third round did so in 8 of 50 others, by 0.47 eV on average (23% of those formation energies) and up to 1.0. A state with fewer than two unpaired electrons had our DFT code's light search for lower electronic states, and its standard one lowered none of 180 such states. In 139 defects, VASP's r²SCAN levels on the same structures differed by 0.02 eV on average (0.8% of the first layer's HSE06 gap).", "notes": ["In HSE06's charge +1, 0 and −1 the whole sheet has slid along the film, as only so small a cell allows. That is in its energy.", "In HSE06's charge 0 the H is no atom or hydride, but still a proton on an anion, and each electron beyond charge +1 lies on the stack's own atoms beside it.", "In HSE06's charge +1, 0 and −1 the atoms that have moved or rebonded reach nearly or right across the cell, so that form may need its own periodic images. ", "The defect may have further levels in its own layer's wider gap, since a charge whose orbital lies in the bands of monolayer WSe₂ can't be kept on it here.", "At a level outside the gap of monolayer WSe₂, one of the two charges would in time give its carrier to those bands. It stays at the defect here, since this thin cell's gap is wider or its own atoms hold it."], "conventions": "Edges, levels and orbitals count from each functional's own valence edge of monolayer WSe₂, where that layer comes nearest to the defect. A formation energy has the Fermi level there, and exchanges atoms with H₂ molecules. Atoms keep their numbers in the clean stack. The near atoms' places count from the defect's centre, with z across the layers. Each is at its periodic image nearest that, so a bond may cross the cell's edge. An IAO charge is an atom's charge in our DFT code's intrinsic atomic orbitals. A distortion leaves out any shift of the whole sheet against the film.", "band_edges_eV": {"HSE06": {"monolayer WSe₂": {"valence": 0.0, "conduction": 1.75}, "amorphous Al₂O₃": {"valence": -2.41, "conduction": 3.03}}, "HISS": {"monolayer WSe₂": {"valence": 0.0, "conduction": 1.82}, "amorphous Al₂O₃": {"valence": -3.01, "conduction": 3.5}}, "TASK": {"monolayer WSe₂": {"valence": 0.0, "conduction": 1.49}, "amorphous Al₂O₃": {"valence": -1.9, "conduction": 4.22}}, "r²SCAN": {"monolayer WSe₂": {"valence": 0.0, "conduction": 1.41}, "amorphous Al₂O₃": {"valence": -1.75, "conduction": 2.54}}}, "lowest held charges as the Fermi level rises through the gap of monolayer WSe₂": {"HSE06": ["+1", "−1"], "HISS": ["+1", "−1"], "TASK": ["+1", "−1"], "r²SCAN": ["+1", "−1"]}, "charge_transition_levels": [{"charges": "+1/0", "eV": {"HSE06": 2.76, "r²SCAN": 2.49}, "against monolayer WSe₂": {"over the conduction edge": ["HSE06", "r²SCAN"]}, "in_HSE06": {"both_charges_can_be_the_lowest": false, "note": "The two charges differ in their bonds, so the distortion and any relaxation energy include that rebonding, which may have a barrier.", "from the edges of monolayer WSe₂, eV": {"over_valence": 2.76, "under_conduction": -1.01}, "from the edges of amorphous Al₂O₃, eV": {"over_valence": 5.17, "under_conduction": 0.26}, "at the fixed atoms of charge 0": {"vertical_level_eV": 1.2, "relaxation_energy_eV": 1.56}}}, {"charges": "+1/−1", "eV": {"HSE06": 1.55, "HISS": 1.65, "TASK": 1.39, "r²SCAN": 1.28}, "against monolayer WSe₂": {"in the gap": ["HSE06", "HISS", "TASK", "r²SCAN"]}, "in_HSE06": {"both_charges_can_be_the_lowest": true, "note": "The two charges differ in their bonds, so the distortion and any relaxation energy include that rebonding, which may have a barrier.", "from the edges of monolayer WSe₂, eV": {"over_valence": 1.55, "under_conduction": 0.2}, "from the edges of amorphous Al₂O₃, eV": {"over_valence": 3.96, "under_conduction": 1.48}}}, {"charges": "0/−1", "eV": {"HSE06": 0.34, "r²SCAN": 0.07}, "against monolayer WSe₂": {"in the gap": ["HSE06", "r²SCAN"]}, "in_HSE06": {"both_charges_can_be_the_lowest": false, "note": "The two charges differ in their bonds, so the distortion and any relaxation energy include that rebonding, which may have a barrier.", "from the edges of monolayer WSe₂, eV": {"over_valence": 0.34, "under_conduction": 1.41}, "from the edges of amorphous Al₂O₃, eV": {"over_valence": 2.75, "under_conduction": 2.69}}}], "U = E(q+1) + E(q−1) − 2E(q), in eV, by q": {"0": {"HSE06": -2.42, "r²SCAN": -2.41}}, "charge_states": [{"charge": "+1", "formation_energy_eV": {"HSE06": -1.38, "HISS": -1.42, "r²SCAN": -1.02}, "in_HSE06": {"net_spin_moment_mu_B": 0, "atoms": [{"atom": "H221", "bonds_angstrom": {"O156": 0.974}, "iao_charge": 0.41}], "new_bonds_angstrom": {"O156–H221": 0.97}, "largest_move_of_a_host_atom_angstrom": {"within 5 Å": 3.34, "beyond": 3.34}, "included_correction_for_periodic_images_eV": 0.14, "near_atoms_angstrom": {"O147": [0.25, -1.07, 1.29], "Al98": [-0.6, 0.11, 2.19], "Se18": [0.04, 1.51, -1.98], "O128": [-1.8, 1.16, 1.42], "Al106": [1.7, -1.91, 1.09], "Se46": [1.69, -1.38, -2.0], "O176": [0.53, 1.46, 2.61], "O114": [-2.27, -1.77, 1.41], "Al92": [-0.89, -2.81, 1.47], "Al73": [-1.01, 2.75, 1.9], "O156": [3.03, 1.29, 1.32], "O116": [0.77, -3.43, 0.86], "O184": [3.41, -1.59, 0.79], "O193": [-1.14, -0.48, 3.72], "H221": [3.52, 1.92, 0.77], "Se30": [3.37, 1.51, -2.0], "Se33": [1.7, 4.39, -1.98]}}, "higher_forms_without_the_electronic_search": {"r²SCAN": [{"eV_higher": 0.98, "net_spin_moment_mu_B": 0, "new_bonds_angstrom": {"O147–H221": 0.98}, "broken_bonds_angstrom": {"Al92–O147": 2.99}}, {"eV_higher": 1.1, "net_spin_moment_mu_B": 0, "new_bonds_angstrom": {"Se30–Al106": 2.51, "O147–H221": 0.98}, "broken_bonds_angstrom": {"Al92–O147": 3.03, "Al104–O138": 2.49, "Al106–O191": 2.82}}, {"eV_higher": 1.32, "net_spin_moment_mu_B": 0, "new_bonds_angstrom": {"O157–H221": 1.0}}, {"eV_higher": 2.22, "net_spin_moment_mu_B": 0, "new_bonds_angstrom": {"Se4–H221": 1.74, "W41–H221": 1.8}}]}}, {"charge": "0", "formation_energy_eV": {"HSE06": 1.38, "r²SCAN": 1.46}, "in_HSE06": {"net_spin_moment_mu_B": 1, "atoms": [{"atom": "H221", "bonds_angstrom": {"O147": 0.977}, "iao_charge": 0.39}, {"atom": "W41", "bonds_angstrom": {"Se5": 2.5, "Se34": 2.508, "Se31": 2.512, "Se33": 2.528, "Se4": 2.537, "Se30": 2.63}, "iao_charge": 0.3, "iao_charge_in_the_clean_stack": 0.32}, {"atom": "Al92", "bonds_angstrom": {"O114": 1.705, "O208": 1.776, "O116": 1.817, "O115": 1.841}, "bond_angles_degrees": [91.8, 98.1, 110.7, 113.5, 114.3, 129.2], "iao_charge": 1.35, "iao_charge_in_the_clean_stack": 1.32}, {"atom": "O147", "bonds_angstrom": {"H221": 0.977, "Al98": 1.803, "Al106": 1.831}, "bond_angles_degrees": [105.3, 108.5, 143.8], "iao_charge": -0.78, "iao_charge_in_the_clean_stack": -0.91}, {"atom": "Al104", "bonds_angstrom": {"O210": 1.785, "O209": 1.788, "O183": 1.831, "O201": 1.831}, "bond_angles_degrees": [83.3, 100.2, 101.3, 101.6, 114.1, 148.5], "iao_charge": 1.36, "iao_charge_in_the_clean_stack": 1.34}, {"atom": "O138", "bonds_angstrom": {"Al75": 1.781, "Al102": 1.867, "Al95": 1.905}, "bond_angles_degrees": [101.1, 121.1, 124.5], "iao_charge": -0.9, "iao_charge_in_the_clean_stack": -0.87}, {"atom": "Al106", "bonds_angstrom": {"O184": 1.763, "O116": 1.816, "O147": 1.831, "Se30": 2.521}, "bond_angles_degrees": [91.7, 93.8, 99.1, 116.3, 120.4, 134.7], "iao_charge": 1.07, "iao_charge_in_the_clean_stack": 1.32}, {"atom": "O191", "bonds_angstrom": {"Al78": 1.761, "Al110": 1.82, "Al109": 1.879}, "bond_angles_degrees": [91.1, 110.9, 156.7], "iao_charge": -0.92, "iao_charge_in_the_clean_stack": -0.87}], "new_bonds_angstrom": {"Se30–Al106": 2.52, "O147–H221": 0.98}, "broken_bonds_angstrom": {"Al92–O147": 3.01, "Al104–O138": 2.5, "Al106–O191": 3.04}, "largest_move_of_a_host_atom_angstrom": {"within 5 Å": 0.89, "beyond": 0.64}, "hirshfeld_spins": {"W41": 0.33, "Al106": 0.14, "W29": 0.1, "Se30": 0.09}, "hyperfine_couplings_MHz": [{"atom": "Se30", "isotope": "Se-77", "isotropic": 745.0, "principal_values": [692.5, 754.5, 788.0]}, {"atom": "Al106", "isotope": "Al-27", "isotropic": 380.7, "principal_values": [366.5, 367.0, 408.6]}, {"atom": "W41", "isotope": "W-183", "isotropic": -20.1, "principal_values": [-42.2, -12.4, -5.8]}, {"atom": "W29", "isotope": "W-183", "isotropic": -17.2, "principal_values": [-23.9, -15.1, -12.5]}], "localised_orbitals": [{"eV": 1.26, "spin": "up", "filling": 1.0, "share_on_the_near_atoms": 0.34, "largest_shares": {"W41": 0.21, "Al106": 0.14, "Se30": 0.1, "W29": 0.06}}], "included_correction_for_periodic_images_eV": -0.01, "near_atoms_angstrom": {"H221": [0.0, 0.0, 0.0], "O147": [0.62, -0.09, 0.75], "Al98": [-0.22, 0.68, 2.15], "Al106": [1.93, -1.28, 0.29], "Se18": [-1.08, -0.26, -2.09], "O128": [-1.49, 1.67, 1.4], "O114": [-1.92, -1.46, 1.36], "O116": [0.99, -2.67, 0.99], "Se30": [2.21, -0.32, -2.03], "Al92": [-0.73, -2.66, 1.56], "Se33": [0.58, 2.6, -2.08], "O176": [0.76, 2.03, 2.66], "O193": [-0.73, -0.11, 3.59], "Se46": [0.57, -3.12, -2.09], "O184": [3.57, -1.07, 0.88], "Al73": [-0.67, 3.27, 1.94], "O156": [3.19, 1.72, 1.47], "Al75": [-3.19, 1.53, 1.82], "O208": [-0.23, -2.77, 3.26], "O115": [-1.71, -4.1, 0.97], "Al78": [1.98, -3.48, 2.26], "W41": [2.22, 1.66, -3.76], "O191": [2.91, -2.2, 3.01], "O138": [-3.13, 1.5, 3.6], "Se4": [3.86, 2.59, -2.06], "Al95": [-2.33, 0.05, 4.54], "Al109": [4.33, -2.48, 1.82], "O201": [-4.24, 2.92, 1.63], "Al110": [3.38, -1.02, 4.32], "Se31": [2.24, -0.28, -5.34], "Se34": [0.56, 2.61, -5.38], "Al102": [-2.6, 2.95, 4.66], "O183": [-3.78, 4.03, 3.74], "Al104": [-5.15, 2.93, 3.21], "Se5": [3.89, 2.61, -5.36], "O209": [-6.12, 1.46, 3.51], "O210": [-6.42, 4.14, 2.88]}}, "higher_forms_without_the_electronic_search": {"r²SCAN": [{"eV_higher": 0.53, "net_spin_moment_mu_B": 1, "new_bonds_angstrom": {"Se30–H221": 1.86, "Al106–H221": 1.85}}, {"eV_higher": 0.58, "net_spin_moment_mu_B": 1, "new_bonds_angstrom": {"Se30–H221": 1.59}}]}}, {"charge": "−1", "formation_energy_eV": {"HSE06": 1.71, "HISS": 1.88, "r²SCAN": 1.54}, "in_HSE06": {"net_spin_moment_mu_B": 0, "atoms": [{"atom": "H221", "bonds_angstrom": {"Al106": 1.566}, "iao_charge": -0.28}, {"atom": "Al106", "bonds_angstrom": {"H221": 1.566, "O147": 1.742, "O184": 1.83, "O156": 1.856}, "bond_angles_degrees": [88.0, 98.8, 102.5, 118.5, 124.0, 124.9], "iao_charge": 1.12, "iao_charge_in_the_clean_stack": 1.32}, {"atom": "O116", "bonds_angstrom": {"Al78": 1.707, "Al92": 1.734}, "bond_angles_degrees": [107.8], "iao_charge": -0.99, "iao_charge_in_the_clean_stack": -0.92}, {"atom": "O191", "bonds_angstrom": {"Al78": 1.831, "Al110": 1.84, "Al109": 1.844}, "bond_angles_degrees": [90.2, 110.5, 159.0], "iao_charge": -0.91, "iao_charge_in_the_clean_stack": -0.87}], "new_bonds_angstrom": {"Al98–O114": 2.07, "Al106–O156": 1.86, "Al106–H221": 1.57}, "broken_bonds_angstrom": {"Al106–O116": 3.49, "Al106–O191": 3.19}, "largest_move_of_a_host_atom_angstrom": {"within 5 Å": 1.39, "beyond": 0.8}, "included_correction_for_periodic_images_eV": 0.1, "near_atoms_angstrom": {"O147": [0.85, -0.48, 1.56], "H221": [1.73, 0.9, -0.44], "Al98": [-0.33, 0.63, 2.18], "O114": [-1.62, -0.87, 1.58], "Al106": [2.29, 0.22, 0.86], "Al92": [-0.28, -2.05, 1.52], "O128": [-1.4, 1.83, 1.39], "Se33": [-0.01, 1.87, -2.07], "Se30": [1.63, -1.01, -2.11], "Se18": [-1.66, -0.99, -2.09], "O116": [0.97, -3.01, 0.8], "O176": [0.83, 2.11, 2.58], "Al73": [-0.51, 3.35, 1.92], "O193": [-0.65, 0.24, 3.85], "O156": [3.21, 1.67, 1.57], "O184": [3.85, -0.73, 0.93], "Se46": [-0.03, -3.84, -2.1], "Al78": [2.12, -3.37, 2.02], "O191": [3.08, -2.09, 2.92], "Al109": [4.47, -2.3, 1.73], "Al110": [3.53, -0.9, 4.24]}}, "higher_forms_without_the_electronic_search": {"r²SCAN": [{"eV_higher": 0.22, "net_spin_moment_mu_B": 0, "new_bonds_angstrom": {"Al106–H221": 1.57}, "broken_bonds_angstrom": {"Al106–O191": 2.8}}, {"eV_higher": 0.27, "net_spin_moment_mu_B": 0, "new_bonds_angstrom": {"Al106–H221": 1.55}, "broken_bonds_angstrom": {"Al106–O191": 2.72}}]}}], "charges_tried_and_not_held": {"HISS": {"0": "an electron lay in the stack's own empty states, wholly or in part"}, "TASK": {"0": "an electron lay in the stack's own empty states, wholly or in part"}}, "agreement_of_the_functionals": {"values_of_U_of_one_sign": "1 of 1", "formation_energies_of_one_sign": "3 of 3"}, "run_times": ["r²SCAN relaxation in our DFT code (220 atoms): 133 s on 16 vCPUs (AMD EPYC).", "search of the defect's forms with the learned potential PET-MAD, 2 runs (221 atoms): 267 to 465 s each on 16 vCPUs (AMD EPYC).", "r²SCAN single point with a search for lower states in our DFT code (220 atoms): 331 s on 16 vCPUs (AMD EPYC).", "r²SCAN rough single points on the proposed forms in our DFT code, 5 runs (221 atoms): 74 to 158 s each on 16 vCPUs (AMD EPYC, AMD EPYC 9755, Intel Xeon).", "r²SCAN relaxation in our DFT code, 25 runs (220 to 221 atoms): 14 to 36 s each on one H100.", "relaxations with a learned potential, and not DFT, 6 runs (221 atoms): 9 to 17 s each on one shared H100.", "r²SCAN single point with a search for lower states in our DFT code, 4 runs (221 atoms): 15 to 20 s each on one H100.", "HSE06 relaxation in our DFT code, 2 runs (220 to 440 atoms): 34 to 50 s each on one H200.", "HSE06 single point with a search for lower states in our DFT code (220 atoms): 45 s on one H200.", "HSE06 relaxation in our DFT code, 5 runs (221 to 441 atoms): 20 to 100 s each on one H100.", "HSE06 single point with a search for lower states in our DFT code, 4 runs (221 atoms): 40 to 49 s each on one H100.", "HISS single point with a search for lower states in our DFT code, 4 runs (220 to 221 atoms): 63 to 72 s each on one H100.", "TASK single point with a search for lower states in our DFT code, 3 runs (221 atoms): 17 to 20 s each on one H100.", "TASK single point with a search for lower states in our DFT code (220 atoms): 304 s on 16 vCPUs (AMD EPYC)."]}